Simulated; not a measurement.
{"fragment": "Ru(Me-amd)2(CO)2", "formula": "RuC10H18N4O2", "covered_by": "Al*, 21 in the cell, or 13.2 a nm²", "abbreviations": {"Me-amd": "N,N'-dimethylacetamidinate, C4H9N2"}, "face": "Ru(0001)", "about": "Part of a network of reactions for the thermal atomic layer deposition of Ru on itself. The slab was cut from the crystal at rev-vdW-DF2's lattice (a = 2.711, c = 4.276 Å), and is 6.4 Å thick, with its lowest 50% of atoms held. In rev-vdW-DF2's tests of this slab with Cl, CO and an adatom, a finer k-mesh than the energies' moved an energy of adsorption by up to 0.01 eV (0.5%), a wider cell (where the site was the same) by 0.01 eV (0.6%), and more held layers by 0.07 eV (3.3%), where the percentages are of those energies' mean size.", "method": "Plane-wave PAW DFT in our DFT code. rev-vdW-DF2 made the structures and vibrations, from starts that learned potentials proposed, and r²SCAN+rVV10, optB88-vdW and RPBE are single points on those structures. optB88-vdW is close kin to rev-vdW-DF2, so their agreement shows little. RPBE has no dispersion, so it binds large fragments too weakly, to the slab and to each other. A star marks what is adsorbed. Energies are electronic, with no zero-point energy unless they say so. PET-MAD ran with D3 dispersion. The slab is Ru100, with its lowest 50 atoms held, in a cell of 1.59 nm² by 30 Å, with a dipole correction. Its k-mesh is 2×2 shifted for structures and 3×3 shifted for energies, which are extrapolated from a Gaussian smearing of 0.2 eV. Each energy had a search for lower electronic states. rev-vdW-DF2's also tested for a magnet, and the other methods have spin only where it found one. In a bond or a structure the slab's atoms are marked (s) and the layer's (l), and z is from the slab's highest atom under the layer alone. Atoms count as bonded within 1.22 times the sum of their covalent radii plus 0.1 Å, and hollows of different stacking aren't told apart. Wavenumbers are with the slab held still, so by the reduced mass the stretch of a bond to one of its atoms is too low, by up to about half where that atom is much the lighter. The layer is held still too, so the stretch of a heavy atom's bond to one of its light atoms can be several times too low. The layer serves as the surface. Its atoms stay near their places in the lowest arrangement found in which all touch the slab, and none of the slab's moves by over about 1.8 Å. Each energy is taken against that layer alone. Whatever the equation names is added to the whole layer. Whether such a layer would form, or last at a process's temperature, isn't tested here.", "the_layer_alone_in_rev-vdW-DF2": {"copies_by_their_bonds": {"Al to 3 Ru": 21}, "contacts_of_bonding_length_between_copies": {"Al–Al": 51}}, "known_errors": ["Against 9 binding energies of H, O and small molecules on Ru, Rh and Ir, derived from measurements, the mean absolute error was 0.33 eV (29% of the mean size) in rev-vdW-DF2, 0.49 (43%) in r²SCAN+rVV10, 0.33 (29%) in optB88-vdW and 0.29 (25%) in RPBE. In rev-vdW-DF2, all of them were too strong. RPBE's error is mostly that of NH₃ and two alkanes, which it binds too weakly or not at all. In rev-vdW-DF2, 7 differences between them of over 0.2 eV (0.61 on average) were 25% off, and 100% had the right sign. So rev-vdW-DF2 missed our pass mark (0.2 eV and 25%, with differences under 50% off and 85% right in sign). Trends between faces are barely tested. No measured case had a halogen, a precursor or a large ligand, or was on Mo or a compound.", "In all 26 whole reactions that were checked against tabulated enthalpies (of metal halides, carbonyls and RuO₄), all four methods put the way from the gaseous precursor to the film too far uphill, by a mean 1.6 to 1.9 eV a molecule (47% to 57% of the mean size). Their spread doesn't show this error, and how it's shared among the steps is unknown.", "That check is of clean faces. Among spectators only two values were checked, water's binding among O on Ru and CO's barrier to burning among O on Rh (with 0.44 of a layer, against the measured 0.5), and the mean absolute error was 0.18 eV (20% of the mean size) in rev-vdW-DF2, 0.33 (37%) in r²SCAN+rVV10, 0.18 (21%) in optB88-vdW and 0.27 (30%) in RPBE. These are too few for a pass.", "A lower arrangement may exist. A fragment that is no step's reactant has seldom had such a start.", "Of 161 random states and tops on covered faces, a search twice as long from another seed found one lower by over 0.1 eV for 29 (18%), by 1.12 eV at most, and only a higher one for 25. It found one for 1 of the 2 that had none.", "In 14 random cases with no spin in the narrower cells, VASP's r²SCAN+rVV10 gave the saddles' heights over their two ends within 0.008 eV of this program's on average (1.0% of their mean size), and 0.04 eV at worst."], "search": "The learned potential PET-MAD relaxed 112 starts, and then 96 changes to the lowest. The starts brought the free molecule down onto the layer, so a lower form may lie behind a barrier. Another learned potential relaxed the lowest again, with more starts. DFT relaxed 4 of the proposed structures.", "reaction": "Ru(Me-amd)2(CO)2(g) → Ru(Me-amd)2(CO)2*", "its_energy_eV": {"covered": {"rev-vdW-DF2": -1.83, "r²SCAN+rVV10": -2.31, "optB88-vdW": -2.03, "RPBE": 0.37, "range": "2.68 eV, 164% of their mean size (0.48 eV without RPBE)", "signs": "differ, but only by RPBE's"}, "clean": {"rev-vdW-DF2": -4.72, "r²SCAN+rVV10": -5.53, "optB88-vdW": -4.61, "RPBE": -0.78}}, "rise_from_the_clean_face_eV": {"rev-vdW-DF2": 2.89, "r²SCAN+rVV10": 3.22, "optB88-vdW": 2.59, "RPBE": 1.16, "range": "2.06 eV, 84% of their mean size (0.63 eV without RPBE)", "signs": "agree"}, "in_rev-vdW-DF2": {"bonded": "N to 1 Al (×2); C to 1 Al; O to 1 Al", "bonded_on_the_clean_face": "Ru to 2 Ru; N to 1 Ru (×3); H to 1 Ru; N to 2 Ru; C to 1 Ru", "bonds_to_the_slab_Å": {"N21–Al(l)": [2.0], "N27–Al(l)": [2.08], "C34–Al(l)": [2.04], "O35–Al(l)": [1.84]}, "own_bonds_Å": {"Ru1–N6": 2.06, "C2–N6": 1.45, "N6–C7": 1.35, "C7–C8": 1.5, "Ru1–N12": 2.38, "C7–N12": 1.32, "N12–C13": 1.45, "Ru1–N21": 2.41, "C17–N21": 1.48, "Ru1–C22": 2.19, "N21–C22": 1.39, "C22–C23": 1.5, "Ru1–N27": 2.31, "C22–N27": 1.38, "N27–C28": 1.48, "Ru1–C32": 1.82, "C32–O33": 1.17, "Ru1–C34": 1.93, "C34–O35": 1.3}, "bader_charge_e": -1.99, "bader_charges_e": {"Ru1": 1.0, "C2": 0.36, "N6": -1.1, "C7": 1.04, "C8": 0.01, "N12": -1.15, "C13": 0.36, "C17": 0.27, "N21": -1.3, "C22": 0.73, "C23": 0.02, "N27": -1.24, "C28": 0.29, "C32": 0.91, "O33": -1.12, "C34": -0.03, "O35": -1.32}, "work_function_eV": {"the_layer_alone": 4.56, "with_it": 3.6}, "structure_Å": "Ru1 0.00 0.00 5.24; C2 -3.09 -0.42 5.75; H3 -3.11 -1.26 6.48; H4 -3.12 -0.86 4.74; H5 -4.02 0.17 5.87; N6 -1.91 0.40 5.88; C7 -1.67 1.14 6.98; C8 -2.78 1.60 7.88; H9 -3.09 0.79 8.56; H10 -3.66 1.89 7.29; H11 -2.47 2.46 8.49; N12 -0.38 1.37 7.15; C13 0.14 2.14 8.25; H14 0.06 3.23 8.10; H15 1.21 1.91 8.38; H16 -0.35 1.90 9.21; C17 0.28 3.22 4.70; H18 0.96 4.06 4.46; H19 0.20 3.08 5.78; H20 -0.72 3.47 4.32; N21 0.71 1.96 4.04; C22 1.72 1.26 4.69; C23 2.64 1.92 5.68; H24 2.91 1.26 6.51; H25 2.22 2.84 6.08; H26 3.56 2.18 5.12; N27 2.04 0.03 4.16; C28 3.05 -0.76 4.91; H29 2.89 -0.70 5.99; H30 4.07 -0.43 4.65; H31 2.95 -1.81 4.61; C32 0.29 -1.37 6.41; O33 0.53 -2.22 7.16; C34 -0.36 -1.17 3.75; O35 0.14 -2.37 3.69; Al(l) 0.55 2.12 2.05; Al(l) 2.12 -0.31 2.11; Al(l) -1.14 -0.50 1.98; Al(l) 0.41 -2.97 1.96"}, "notes": ["Ru(Me-amd)2(CO)2* is bound differently on the clean face (Ru to 2 Ru; N to 1 Ru (×3); H to 1 Ru; N to 2 Ru; C to 1 Ru), so the two faces' values are of unlike states."], "run_times": ["a search for a fragment's layers with the learned potential PET-MAD (131 atoms): 2,350 s on 16 vCPUs (Intel Xeon).", "anneals by molecular dynamics, and relaxations with a learned potential, and not DFT (121 atoms): 147 s on one shared H100.", "relaxations with a learned potential, and not DFT, 2 runs (121 to 156 atoms): 2 to 70 s each on one shared H100.", "rev-vdW-DF2 relaxation of a slab in our DFT code, 8 runs (121 to 156 atoms): 115 to 6,403 s each on 16 vCPUs (AMD EPYC, Intel Xeon).", "rev-vdW-DF2 single point on a slab in our DFT code, with a search for lower electronic states, 2 runs (121 atoms): 125 to 1,157 s each on 16 vCPUs (AMD EPYC, Intel Xeon).", "a search for a fragment's poses with the learned potential PET-MAD (156 atoms): 1,712 s on 16 vCPUs (AMD EPYC).", "a run of our DFT code that needed more memory, 2 runs (121 to 156 atoms): 422 to 436 s each on 16 vCPUs (AMD EPYC).", "rev-vdW-DF2 single point on a slab in our DFT code, with a search for lower electronic states, 2 runs (121 to 156 atoms): 595 to 1,015 s each on 32 vCPUs (AMD EPYC, Intel Xeon).", "r²SCAN+rVV10 single point on a slab in our DFT code, with a search for lower electronic states, 2 runs (121 to 156 atoms): 631 to 694 s each on 16 vCPUs (Intel Xeon).", "optB88-vdW single point on a slab in our DFT code, with a search for lower electronic states, 2 runs (121 to 156 atoms): 150 to 531 s each on 16 vCPUs (AMD EPYC, Intel Xeon).", "RPBE single point on a slab in our DFT code, with a search for lower electronic states, 2 runs (121 to 156 atoms): 103 to 132 s each on 16 vCPUs (AMD EPYC).", "rev-vdW-DF2 force constants of an adsorbate by finite differences in our DFT code, 6 runs (156 atoms): 1,450 to 8,235 s each on 16 vCPUs (AMD EPYC, Intel Xeon)."]}